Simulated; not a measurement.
{"formula": "MnNb(PO4)2", "space_group": "P2_1/m", "property": "magnetic ordering temperature, exchange couplings and magnons", "method": {"name": "r²SCAN+U (U = 1.7 eV on Mn) fit to collinear orders' energies, with a classical Monte Carlo", "program": "The DFT code and UppASD 6.0.2", "known_error": "On oxides and fluorides with a U it was mostly too low, and came within a quarter of the measured ordering temperature for 7 of 9 in our first test but only 1 of 11 in a second, where it gave 0.1 to 2 times the measured one, and it was far too high for a ferromagnetic iodide."}, "notes": ["These values belong to the calculated collinear order, which may well not be the real one, and another order would have others.", "The couplings are from the energies of collinear orders, with the relaxed crystal held. 25 runs were made, in cells of up to 48 atoms. The k-meshes have 32 to 72 points.", "The model leaves out anisotropy, which can hold a collinear order against a small gain.", "The Curie–Weiss temperature is much rougher than an ordering temperature, and can have the wrong sign where couplings compete.", "A coupling's neighbours are the number of such pairs that an atom of its first site has, on average.", "With a U the couplings and magnons may still be too strong. Classical spins order too low, which can hide that in the temperature.", "The remaining notes are on the crystal's structure and ground state.", "r²SCAN+U can choose the wrong magnetic order, or give one to a crystal that really has none."], "caution": "Some of these results are doubtful; see the notes after them.", "structure": {"cell": {"a": 4.927, "b": 6.048, "c": 10.001, "beta": 92.26}, "sites": [["Mn", "2e", 0.0801, 0.25, 0.2187], ["Nb", "2e", 0.4176, 0.25, 0.7151], ["P", "2e", 0.6043, 0.25, 0.4144], ["P", "2e", 0.8593, 0.25, 0.9041], ["O", "2e", 0.1587, 0.25, 0.8682], ["O", "2e", 0.3008, 0.25, 0.3964], ["O", "2e", 0.6923, 0.25, 0.5628], ["O", "2e", 0.8318, 0.25, 0.0524], ["O", "4f", 0.2943, 0.5544, 0.1691], ["O", "4f", 0.2652, 0.5471, 0.6576]], "relaxed_in": "r²SCAN+U (U = 1.7 eV on Mn)", "starting_structure": "a calculated one from the Materials Project"}, "values": {"curie_temperature_K": null, "mean_field_temperature_K": null, "curie_weiss_temperature_K": -19, "model_keeps_the_order": false, "magnon_bandwidth_meV": null, "mean_spins_with_what_they_induce_μB": {"Mn": 5.0, "Nb": 1.0}, "chief_couplings": [{"pair": "Mn–Nb", "distance_Å": 3.95, "neighbours": 2, "spins": "opposed", "J_meV": -1.72}, {"pair": "Mn–Nb", "distance_Å": 3.97, "neighbours": 2, "spins": "opposed", "J_meV": -0.74}, {"pair": "Mn–Nb", "distance_Å": 5.17, "neighbours": 1, "spins": "opposed", "J_meV": -0.34}, {"pair": "Mn–Nb", "distance_Å": 5.37, "neighbours": 1, "spins": "opposed", "J_meV": -0.12}, {"pair": "Mn–Nb", "distance_Å": 5.89, "neighbours": 1, "spins": "opposed", "J_meV": 0.15}, {"pair": "Mn–Nb", "distance_Å": 6.05, "neighbours": 1, "spins": "opposed", "J_meV": 0.07}, {"pair": "Mn–Mn", "distance_Å": 4.93, "neighbours": 2, "spins": "parallel", "J_meV": -0.14}, {"pair": "Mn–Mn", "distance_Å": 5.35, "neighbours": 2, "spins": "parallel", "J_meV": -0.32}, {"pair": "Mn–Mn", "distance_Å": 6.05, "neighbours": 2, "spins": "parallel", "J_meV": -1.0}, {"pair": "Mn–Mn", "distance_Å": 6.84, "neighbours": 2, "spins": "parallel", "J_meV": -0.02}, {"pair": "Nb–Nb", "distance_Å": 4.93, "neighbours": 2, "spins": "parallel", "J_meV": -0.2}, {"pair": "Nb–Nb", "distance_Å": 5.35, "neighbours": 2, "spins": "parallel", "J_meV": 0.45}, {"pair": "Nb–Nb", "distance_Å": 6.47, "neighbours": 2, "spins": "parallel", "J_meV": 0.09}, {"pair": "Nb–Nb", "distance_Å": 6.57, "neighbours": 2, "spins": "parallel", "J_meV": 0.02}]}, "ground_state": {"method": "r²SCAN+U", "program": "dft", "energy_above_hull_meV_per_atom": 86, "magnetic_order": "ferrimagnetic", "kind_of_order_is_decided_in_this_method": false}, "notes_on_the_results": {"notes": ["They are fitted to E = −Σ J e·e over pairs of unit vectors, so a positive J favours parallel spins. There are 16 couplings, out to 6.8 Å, which take in those of longer bonds. Of the couplings, 2 are too small to tell from none, and taken as none. The fit misses the energies by 0.01 meV per spin, where those energies span 5.5 meV per spin. One of the orders lies 0.29 meV per spin below the calculated order.", "All of one atom's couplings add up to: Mn +2.21, Nb +5.88 meV. In such a sum each counts as positive where it favours this order. In the model, parallel spins lie 5.2 meV per spin above this order, with the structure held.", "Cooled in UppASD, the model ends in another collinear order, 0.29 meV per spin below this order. That gain is 12.5% of the cooled state's energy. In that state the Mn–Mn pairs at 5.35 Å that are parallel in this order have a mean cosine of −1.00, and the Mn–Nb pairs at 5.89 Å that are opposed in this order have a mean cosine of +1.00.", "In a classical Monte Carlo (UppASD) the cooled state orders at 9.8 K, against 18 K in mean field. Since that state isn't the collinear order that was calculated, neither of its temperatures is given as a value. In a ferrimagnet the Curie–Weiss temperature describes only the susceptibility far above the transition, and says little about the transition itself.", "With the same couplings, quantum spins that all had one S would have mean-field and Curie–Weiss temperatures (S + 1)/S times as large as these classical ones. But the model's moments differ in size, and if the real spins do too, no such factor holds.", "The remaining notes are on the crystal's structure and ground state.", "The magnetic order is undecided, since the lowest states are too close to rank with confidence.", "The crystal has moments on Nb, which has no U, and in our tests on such compounds the gap in r²SCAN+U was typically a third of HSE06's."]}, "run_times": {"this_property": ["r²SCAN+U single point, 25 runs (spin-polarised): from 13 s (24 atoms, 72 k-points) to 42 s (48 atoms, 32 k-points) on 16 vCPUs (AMD EPYC), summing to 9.4 min.", "UppASD, classical Heisenberg Monte Carlo temperature scan with the model's ground state (4 spins and 32 couplings per cell, supercells of some thousands of spins): 36 s on 16 vCPUs (AMD EPYC).", "Together these used 2.7 vCPU-hours."]}}